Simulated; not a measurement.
{"film": "amorphous In–Si–Zn oxide (In:Si:Zn = 3:1:2)", "defect": "an oxygen vacancy", "series": "Oxygen vacancies in amorphous In–Si–Zn oxide (In:Si:Zn = 3:1:2), from site to site", "method": "Plane-wave PAW DFT in our DFT code, at the one k-point (¼, ¼, ¼) and at the film's own fixed lattice. r²SCAN found the structures, with the middle of a smooth cutoff at 330 eV in the searches and then at 540 eV. HSE06, DD-PBE0 and HISS are single points at those structures, at 510 eV. DD-PBE0 has 1/ε∞ = 0.282 of exact exchange, by the film's calculated ε∞, and HISS is a double range-separated hybrid. An even number of electrons was relaxed without spin, and then tested for a lower magnetic state in r²SCAN, but in the hybrids only at saddles with a narrow gap. \"HSE06, relaxed\" is no single point, but has each structure converged again in HSE06. At each charge DFT relaxed starting structures about the site, and for a full shell that stayed there a learned potential proposed more. The lowest form at the site was taken, which needn't be the lowest in the cell. Where hops were searched, it then settled, step by step, into any lower minimum that it reaches with its electrons kept, either over less than 0.2 eV or, if that minimum is no hop away, by a way no higher than its lowest hop. Values are for the settled form unless they say otherwise. A vacancy lies at that O site of the perfect film which is left over when all O are matched to those by the least movement, so it can move while trapped electrons stay on some of the same metals. An ionised one often settles at another site, and its main level then includes that move. Annealing, which wasn't done, would let an ionised one find lower sites and the glass close up further about it, and so raise its levels. Where no other start held two electrons, some moved metals or an O by 1 to 3 Å to make room for them, and how fast such a form arises is unknown. A formation energy has the Fermi level at the conduction edge, counts O from ½O₂ and H from ½H₂ at rest, and has Kumagai and Oba's correction for a charge's images. A level (q/q′) is the Fermi level at which those charges tie. Levels are counted from the same method's conduction edge in the perfect cell, with its atoms at rest, so a negative one is in the gap and a positive one in the band. That edge is at Γ, from a 2×2×2 mesh. Electrons that spread over more than a quarter of the atoms are the band's, and give no value. Atoms' shares and charges, lengths and harmonic wavenumbers are r²SCAN's. A free energy adds the ideal gas and three modes for each atom that comes or goes, and no other change in the film's vibrations or edges. To see whether the glass itself had relaxed, each full shell's form was undone, with any missing O put back in the best of up to 25 holes. A form one hop away wasn't, and may include such a gain. It's the end of one of the lowest few hops, and others may end lower. A metal counts as bonded to O and to H within 2.65 and 2.45 Å for In, 2.15 and 1.95 Å for Si and 2.5 and 2.25 Å for Zn. A bond to O is broken or made if it passes that by 0.15 Å on both sides. Coordinates are in Å from the O, the vacant site, the H or the middle of two H.", "film's_making": "The film is modelled by 6 cubic and periodic cells of 145 atoms, with no surface and no hydrogen of their own. They're fully oxidised (In at +3, Si at +4, Zn at +2), so no cation dopes them, and they have no carriers. A learned potential cooled each from a melt, at 30 K/ps from 1,900 to 700 K, at no pressure. Its cations began mixed at random, and cells so small can't show whether they would separate. r²SCAN relaxed the cells to zero pressure, though a cube keeps a shear stress, mostly of 1 to 2 GPa, and aged them: it put a vacancy (neutral, and +2) or a proton at each O, or a hydride beside each metal atom, relaxed, undid that and relaxed again, and kept forms that were over 0.04 eV lower with no O–O or metal–metal bond. A wider search can still find lower ones. A sputtered or ALD film isn't made so, and its structure may differ.", "known_errors": "A random sample of defects was repeated, across some tens of amorphous oxides of In or Sn with various other cations. At the same structures, 34 r²SCAN levels differed in VASP by 0.03 eV, and 70 formation energies by 0.05 (root mean squares; 2 and 4% of the gap). From each method's conduction edge, 136 levels lay on average 0.53 eV higher in r²SCAN than in the RPA with G₀W₀'s edge, and 0.38 higher in HSE06 (20 and 14% of G₀W₀'s gap). DD-PBE0's and HISS's differed from the RPA's by 2 and 4% of it (root mean squares), though their gaps are 19 and 23% wider. None of those was a one-electron level, or that of a hydroxyl's own search. The following tests are of the same methods in amorphous In–Ga–Zn oxides, and not in this film. At 34 sites r²SCAN's search was repeated with twice the effort and another seed. Of their 60 forms, 49 kept their energy within 0.05 eV. Seven came out lower, by up to 0.4 eV (about 30% of r²SCAN's gap), and four higher, by up to 0.75. Forms in five compositions were relaxed again in cells eight times as large, in r²SCAN at the lower cutoff and with no new search. Some bare vacancies then gave their electrons to the band, and fell by 0.4 to 1.5 eV (30% of r²SCAN's gap or more), so the small cell can hold forms that a film wouldn't. They were all three neutral ones whose filled level lay within 0.3 eV of the conduction edge, three of 13 from there to 0.7, and seven of nine at +1 within 0.6, but none of 13 deeper forms. With electrons kept at the defect, 39 levels moved by 0.05 eV (root mean square; 4% of that gap), and 81 formation energies by 0.06, but 20 others, in which more than five atoms move over 0.5 Å, by 0.18 (15%). Where the ionised vacancy barely stays at its site, how far it settles depends on the search. ", "lab_check": "Nothing that this method gives for defects in this film has been checked against measurements. Against six measured amorphous oxides with Sn or Mg, HSE06's gaps were on average 31% too narrow, and HISS's and DD-PBE0's 12 and 15% off (root mean squares). What follows is of the same method in oxides of In, Ga and Zn alone. We found no measured thermodynamic level or formation energy of this defect in an amorphous film, so those and their trends with composition are unchecked. In crystalline ZnO, each method makes the vacancy deep, with no stable +1 charge, as is observed. Its filled level's depth there was 32% (1.0 eV) less than its absorption peak's energy in HSE06, which misses our bar of 0.8 eV, and 9 to 11% less in DD-PBE0 and HISS. With no bar set, 53 neutral vacancies' filled levels in amorphous InGaZnO₄ were compared with the mean optical depths of states in two sorts of transistor, which were put down to vacancies only by comparison with DFT. On average HSE06's were 17 and 31% too shallow, DD-PBE0's 36 and 13% too deep, and HISS's within 15%. HSE06's gap of amorphous InGaZnO₄ is 21% under measured ones, and DD-PBE0's and HISS's are 8 to 9% over.", "cell": {"atoms": "In30 Si10 Zn20 O85", "side_Å": 12.18, "film's_density_g/cm³": 5.81}, "site": "cell 6, site 122 (In2Zn), an O that was chosen at random, apart from its cell's others", "that_O_in_the_perfect_film": {"its_metals_(and_how_many_O_each_has)": "Zn at 1.94 Å (4 O), In at 2.08 Å (6 O), In at 2.10 Å (5 O)", "Bader_charge_e": -1.28, "electron's_potential_energy_over_the_mean_at_O_eV": 0.54, "atoms_within_3.5_Å_xyz": "O 0.00 0.00 0.00; Zn 1.26 1.46 -0.25; In -0.25 -0.93 1.85; In 0.11 -1.75 -1.16; O -1.01 -2.49 0.59; Zn -1.36 2.32 -1.22; O 2.68 0.81 0.91; O -2.72 1.09 -0.80; O 2.16 -1.22 -1.77; O 1.73 -1.81 1.76; O -0.37 0.82 3.03; O -0.69 -1.05 -2.90; O 1.72 1.50 -2.30; O 0.42 3.16 -0.66; Si -2.60 -2.16 0.45; Zn -3.12 0.86 1.07; O -2.78 -1.06 1.67; In 3.21 -1.25 0.12"}, "cell's_gap_eV": {"r²SCAN": 1.38, "HSE06": 2.5, "DD-PBE0": 3.51, "HISS": 3.37, "HSE06, relaxed": 2.57}, "calculated_static_permittivity_in_the_correction": 13.3, "charges": [{"charge": "+2", "starting_structures": "29", "film's_change": {"furthest_move": "O by 1.01 Å", "move_over_0.5_Å": "6 O, 2 In and 1 Zn", "bonds_broken": "3 In–O and 1 Zn–O", "bonds_made": "5 In–O"}, "atoms_within_3.5_Å_xyz": "O -1.01 -1.47 0.64; In 0.27 -1.83 -1.03; Zn 1.62 1.79 -0.49; In 0.30 -1.01 2.33; O -2.45 0.91 -0.68; O 1.60 -1.94 1.08; O 2.66 0.86 0.69; O -0.66 -1.05 -2.70; Zn -1.39 2.32 -1.35; O 2.17 -1.24 -1.75; O -0.49 0.78 3.02; O 0.39 3.15 -0.76; Si -2.56 -2.01 0.51; O 1.71 1.51 -2.45; Zn -3.11 0.82 1.16", "formation_energy_eV": {"r²SCAN": 2.95, "HSE06": 3.05, "DD-PBE0": 3.91, "HISS": 3.86, "HSE06, relaxed": 3.14}, "of_which_the_images'_correction_in_r²SCAN_eV": 0.3, "a_lower_form_one_hop_away": {"hop": "the vacancy moves", "barrier_in_r²SCAN_eV": 0.51, "formation_energy_eV": {"r²SCAN": 2.93, "HSE06": 3.14, "DD-PBE0": 4.0, "HISS": 4.0, "HSE06, relaxed": 3.04}}}, {"charge": "+1", "starting_structures": "7, of which 4 gave electrons to the conduction band", "trapped_electrons": {"of_the_highest_filled_level": "In with 4 O has 31% (and gains 0.48 e), Zn with 3 O has 9% (and gains 0.12 e)", "closest_of_those_metals": "In–Zn at 2.92 Å, against 3.52 in the perfect film"}, "film's_change": {"furthest_move": "In by 1.07 Å", "move_over_0.5_Å": "2 In and 2 O", "bonds_broken": "3 In–O", "bonds_made": "1 In–O"}, "trapped_electrons'_Kohn–Sham_level_eV": {"r²SCAN": -0.67, "HSE06": -1.2, "DD-PBE0": -2.09, "HISS": -1.71, "HSE06, relaxed": -1.38}, "formation_energy_eV": {"r²SCAN": 3.3, "HSE06": 3.29, "DD-PBE0": 3.77, "HISS": 3.94, "HSE06, relaxed": 3.34}, "of_which_the_images'_correction_in_r²SCAN_eV": 0.09}, {"charge": "0", "starting_structures": "34, of which 4 gave electrons to the conduction band", "trapped_electrons": {"of_the_highest_filled_level": "In with 3 O has 27% (and gains 0.85 e), Zn with 3 O has 14% (and gains 0.27 e)", "closest_of_those_metals": "In–Zn at 2.57 Å, against 3.52 in the perfect film"}, "film's_change": {"furthest_move": "In by 1.12 Å", "move_over_0.5_Å": "2 In and 1 O", "bonds_broken": "3 In–O", "bonds_made": "1 In–O"}, "atoms_within_3.5_Å_xyz": "In 0.13 -0.16 1.10; Zn 1.31 1.52 -0.45; O -0.99 -1.90 0.43; In -0.03 -2.27 -1.50; O -2.50 0.90 -0.71; O 1.95 -1.37 -1.68; O 1.72 -1.70 1.66; O 2.75 0.85 0.64; Zn -1.36 2.29 -1.30; O -0.79 -0.97 -2.83; O -0.40 0.78 2.98; O 1.69 1.48 -2.42; O 0.40 3.19 -0.77; Si -2.61 -2.11 0.43; Zn -3.13 0.80 1.12; In 3.23 -1.21 0.06", "trapped_electrons'_Kohn–Sham_level_eV": {"r²SCAN": -0.64, "HSE06": -1.22, "DD-PBE0": -2.11, "HISS": -1.69, "HSE06, relaxed": -1.38}, "formation_energy_eV": {"r²SCAN": 2.97, "HSE06": 2.64, "DD-PBE0": 2.68, "HISS": 2.88, "HSE06, relaxed": 2.63}, "a_lower_form_one_hop_away": {"hop": "the vacancy moves", "barrier_in_r²SCAN_eV": 0.55, "formation_energy_eV": {"r²SCAN": 2.57, "HSE06": 2.4, "DD-PBE0": 2.46, "HISS": 2.81, "HSE06, relaxed": 2.39}}}], "level_(+2/0)_from_the_conduction_edge_eV": {"r²SCAN": 0.01, "HSE06": -0.2, "DD-PBE0": -0.61, "HISS": -0.49, "HSE06, relaxed": -0.25}, "that_level_with_the_lower_forms_one_hop_away_eV": {"r²SCAN": -0.18, "HSE06": -0.37, "DD-PBE0": -0.77, "HISS": -0.59, "HSE06, relaxed": -0.33}, "stable_charge_at_the_conduction_edge,_before_any_hop": {"r²SCAN": "+2", "HSE06": "0", "DD-PBE0": "0", "HISS": "0", "HSE06, relaxed": "0"}, "those_methods_agree_on_it": false, "levels_with_every_charge_at_the_chosen_site_eV": {"(+2/+1)": {"r²SCAN": 0.36, "HSE06": 0.24, "DD-PBE0": -0.14, "HISS": 0.08, "HSE06, relaxed": 0.2}, "(+1/0)": {"r²SCAN": -0.33, "HSE06": -0.65, "DD-PBE0": -1.09, "HISS": -1.05, "HSE06, relaxed": -0.7}}, "correlation_energy_U_there,_the_second_electron's_level_less_the_first's_eV": {"r²SCAN": -0.69, "HSE06": -0.89, "DD-PBE0": -0.95, "HISS": -1.13, "HSE06, relaxed": -0.9}, "notes": ["At charge +2, the film doesn't go back once the defect is undone, but in r²SCAN stays 0.06 eV over where it began.", "In r²SCAN, the other charge is the stable one after that hop."], "note_on_the_runs": "A run of rough relaxations has up to four, with the time of all and the steps of the longest.", "run_times": ["rough r²SCAN relaxations of a search, in our DFT code, 39 runs (144 to 145 atoms): 35 to 1,909 s each on 4 vCPUs (AMD EPYC, Intel Xeon).", "relaxations with a learned potential, and not DFT, 2 runs (144 atoms): 3 to 10 s each on one shared H100.", "r²SCAN relaxation and single point, in our DFT code, 5 runs (144 to 145 atoms): 137 to 389 s each on 8 vCPUs (AMD EPYC, Intel Xeon).", "single points in HSE06, DD-PBE0, HISS, with the search for lower states, in our DFT code (144 atoms): 566 s on 16 vCPUs (AMD EPYC).", "HSE06 relaxation and single point, in our DFT code, 3 runs (144 atoms): 322 to 2,914 s each on 16 vCPUs (AMD EPYC, Intel Xeon).", "single points in HSE06, DD-PBE0, HISS, with the search for lower states, in our DFT code, 3 runs (144 to 145 atoms): 34 to 101 s each on one H100.", "the molecule O₂ in each method, in our DFT code (2 atoms): 42 s on one H200.", "r²SCAN force constants by finite differences, in our DFT code (145 atoms): 410 s on 8 vCPUs (Intel Xeon).", "HSE06 relaxation and single point, in our DFT code (145 atoms): 22 s on one H100.", "single points in r²SCAN, HSE06, DD-PBE0, HISS, with the search for lower states, in our DFT code (145 atoms): 102 s on one H100.", "single points in HSE06, with the search for lower states, in our DFT code (145 atoms): 30 s on one H100."]}